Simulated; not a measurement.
{"formula": "BaCo2Sn4O11", "space_group": "C2/c", "property": "Bader charges", "method": {"name": "r²SCAN+U (U = 2.3 eV on Co), with Bader's analysis of the density", "program": "our DFT code", "known_error": "In our tests on over 100 crystals, our DFT code's and VASP's mean charges of an element differed by 0.01 e in the median, and by about 0.3 e at most, in perchlorates, where our DFT code's match a calculation with all the electrons."}, "notes": ["A Bader charge is not an oxidation state: in a salt it's usually smaller, and in an alloy it also counts how the atoms share the space.", "Our own script averages the atoms' charges, and gives any maximum of the density on a bond between two like atoms of a non-metal or metalloid to those atoms.", "The values leave out spin–orbit coupling.", "The remaining notes are on the crystal's structure and ground state.", "In our tests on oxides, the gap in r²SCAN with a U missed measured ones by 0.5 eV on average, and was about as often too wide as too narrow.", "r²SCAN+U can choose the wrong magnetic order, or give one to a crystal that really has none."], "structure": {"cell": {"a": 6.079, "b": 10.611, "c": 14.092, "beta": 89.94}, "sites": [["Ba", "4e", 0, 0.1681, 0.25], ["Co", "4c", 0.25, 0.25, 0], ["Co", "4e", 0, 0.8317, 0.25], ["Sn", "4a", 0, 0, 0], ["Sn", "4d", 0.25, 0.25, 0.5], ["Sn", "8f", 0.0079, 0.4971, 0.3538], ["O", "4e", 0, 0.6449, 0.25], ["O", "8f", 0.0042, 0.3262, 0.4188], ["O", "8f", 0.0083, 0.1636, 0.5773], ["O", "8f", 0.2209, 0.425, 0.2472], ["O", "8f", 0.2369, 0.0849, 0.0815], ["O", "8f", 0.2425, 0.0862, 0.4173]], "relaxed_in": "r²SCAN+U (U = 2.3 eV on Co)", "starting_structure": "a calculated one from the Materials Project"}, "values": {"mean_charges_e": {"Ba": 1.64, "Co": 1.38, "Sn": 2.54, "O": -1.32}, "mean_basin_volumes_Å3": {"Ba": 23.1, "Co": 10.2, "Sn": 10.0, "O": 13.1}}, "ground_state": {"method": "r²SCAN+U", "program": "our DFT code", "energy_above_hull_meV_per_atom": 0, "magnetic_order": "antiferromagnetic"}, "run_times": {"this_property": ["Our DFT code, r²SCAN+U single point with Bader charges (72 atoms, 54 k-points, spin-polarised): 15 min on 16 vCPUs (AMD EPYC)."]}}